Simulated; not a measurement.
{"series": "Ions by the loss of NH3 from Ga(NH3)X3, in the gas", "what_changes": "the ligand X", "about": "These values are gathered from the members' own records, and the series may have further members that aren't given here. A pair of members is compared in the methods that have both. The methods disagree on it if two put it in opposite orders, each by more than any stated margin, and it's otherwise too close to tell if one is within that margin. Signs are counted likewise. A percentage is null where the mean size is within the margin. Agreement between methods doesn't show that they're right.", "quantities": [{"quantity": "the threshold at 0 K of dissociative ionisation, in eV", "methods_and_checks": ["A threshold is the least energy that an electron has to bring for the parts at rest, with no barrier or resonance calculated, and a negative one means that the step gives out energy. Single points in PySCF, in a triple-zeta basis with diffuse functions (quadruple zeta for CCSD(T)), on ωB97X-D3(BJ) structures, with a shared spin–orbit shift and, unless the value is vertical, zero-point energy. A member may never have been made. Each ion has the lowest form that any start reached. Other isomers weren't searched for, and may lie lower. The check that follows covers only the members that are marked as within it. On 16 measured thresholds of dissociative ionisation (of halomethanes, three hydrides and three carbonyls), ωB97M-V is off by a mean of 0.25 eV (2.1%), which passes the limit of 3% that was set beforehand, as do its trends."], "members": [{"member": "e⁻ + GaH3(NH3) → GaH3⁺ (as loosely held pieces) + NH3 + 2 e⁻ (X = H)", "note": "GaH3⁺ has 1 stretched or broken Ga–H bond (2.17 Å). Without the long bond, its pieces are GaH2 (Hirshfeld charge +0.82) and H (Hirshfeld charge +0.18). So this value isn't comparable with an intact ion's.", "ωB97M-V": 11.05, "PBE0-D3(BJ)": 10.93, "r²SCAN-D4": 11.04, "B2GP-PLYP-D3(BJ)": 10.96, "CCSD(T)": 11.12}, {"member": "e⁻ + GaMe3(NH3) → GaMe3⁺ + NH3 + 2 e⁻ (X = Me)", "ωB97M-V": 9.23, "PBE0-D3(BJ)": 9.11, "r²SCAN-D4": 9.04, "B2GP-PLYP-D3(BJ)": 9.2, "CCSD(T)": 9.36}], "agreement": {"margin": 0.05, "all methods": {"on_each_member's_sign": {"agree": 2, "disagree": 0}, "on_each_pair's_order": {"agree": 1, "disagree": 0}}, "PBE0-D3(BJ) against ωB97M-V": {"on_each_member's_sign": {"agree": 2, "disagree": 0}, "on_each_pair's_order": {"agree": 1, "disagree": 0}, "mean_difference": -0.12, "mean_absolute_difference_as_percent_of_the_mean_size": 1.2, "mean_absolute_difference_in_changes_between_members_as_percent_of_their_mean_size": 0.0}, "r²SCAN-D4 against ωB97M-V": {"on_each_member's_sign": {"agree": 2, "disagree": 0}, "on_each_pair's_order": {"agree": 1, "disagree": 0}, "mean_difference": -0.1, "mean_absolute_difference_as_percent_of_the_mean_size": 1.0, "mean_absolute_difference_in_changes_between_members_as_percent_of_their_mean_size": 9.9}, "B2GP-PLYP-D3(BJ) against ωB97M-V": {"on_each_member's_sign": {"agree": 2, "disagree": 0}, "on_each_pair's_order": {"agree": 1, "disagree": 0}, "mean_difference": -0.06, "mean_absolute_difference_as_percent_of_the_mean_size": 0.6, "mean_absolute_difference_in_changes_between_members_as_percent_of_their_mean_size": 3.3}, "CCSD(T) against ωB97M-V": {"on_each_member's_sign": {"agree": 2, "disagree": 0}, "on_each_pair's_order": {"agree": 1, "disagree": 0}, "mean_difference": 0.1, "mean_absolute_difference_as_percent_of_the_mean_size": 1.0, "mean_absolute_difference_in_changes_between_members_as_percent_of_their_mean_size": 3.3}}}, {"quantity": "the threshold at 0 K of dissociative attachment, with the electron on what remains, in eV", "methods_and_checks": ["A threshold is the least energy that an electron has to bring for the parts at rest, with no barrier or resonance calculated, and a negative one means that the step gives out energy. Single points in PySCF, in a triple-zeta basis with diffuse functions (quadruple zeta for CCSD(T)), on ωB97X-D3(BJ) structures, with a shared spin–orbit shift and, unless the value is vertical, zero-point energy. A member may never have been made. Each ion has the lowest form that any start reached. Other isomers weren't searched for, and may lie lower. Thresholds of attachment aren't checked against measurements."], "members": [{"member": "e⁻ + GaH3(NH3) → GaH3⁻ + NH3 (X = H)", "ωB97M-V": 0.55, "PBE0-D3(BJ)": 0.49, "r²SCAN-D4": 0.43, "B2GP-PLYP-D3(BJ)": 0.61, "CCSD(T)": 0.54}, {"member": "e⁻ + GaMe3(NH3) → GaMe3⁻ + NH3 (X = Me)", "ωB97M-V": 0.85, "PBE0-D3(BJ)": 0.79, "r²SCAN-D4": 0.74, "B2GP-PLYP-D3(BJ)": 0.87, "CCSD(T)": 0.81}], "agreement": {"margin": 0.05, "all methods": {"on_each_member's_sign": {"agree": 2, "disagree": 0}, "on_each_pair's_order": {"agree": 1, "disagree": 0}}, "PBE0-D3(BJ) against ωB97M-V": {"on_each_member's_sign": {"agree": 2, "disagree": 0}, "on_each_pair's_order": {"agree": 1, "disagree": 0}, "mean_difference": -0.06, "mean_absolute_difference_as_percent_of_the_mean_size": 8.6, "mean_absolute_difference_in_changes_between_members_as_percent_of_their_mean_size": 0.0}, "r²SCAN-D4 against ωB97M-V": {"on_each_member's_sign": {"agree": 2, "disagree": 0}, "on_each_pair's_order": {"agree": 1, "disagree": 0}, "mean_difference": -0.115, "mean_absolute_difference_as_percent_of_the_mean_size": 16.4, "mean_absolute_difference_in_changes_between_members_as_percent_of_their_mean_size": 3.3}, "B2GP-PLYP-D3(BJ) against ωB97M-V": {"on_each_member's_sign": {"agree": 2, "disagree": 0}, "on_each_pair's_order": {"agree": 1, "disagree": 0}, "mean_difference": 0.04, "mean_absolute_difference_as_percent_of_the_mean_size": 5.7, "mean_absolute_difference_in_changes_between_members_as_percent_of_their_mean_size": 13.3}, "CCSD(T) against ωB97M-V": {"on_each_member's_sign": {"agree": 2, "disagree": 0}, "on_each_pair's_order": {"agree": 1, "disagree": 0}, "mean_difference": -0.025, "mean_absolute_difference_as_percent_of_the_mean_size": 3.6, "mean_absolute_difference_in_changes_between_members_as_percent_of_their_mean_size": 10.0}}}]}